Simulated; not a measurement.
{"formula": "SrCN2", "space_group": "R-3m", "property": "an insulator's optical gap, which is its quasiparticle gap less the exciton's binding", "method": {"name": "G₀W₀ with the Bethe–Salpeter equation, starting from the crystal as relaxed in r²SCAN", "program": "dft", "as_run": ["Optical gap by G₀W₀ and the Bethe–Salpeter equation, in the DFT code, from r²SCAN's states on its structure from r²SCAN. Spin–orbit coupling, phonons and the ions' screening are left out."], "by_quantity": ["optical gap: G₀W₀ and the Bethe–Salpeter equation, for the lowest exciton, which may be dark or indirect; estimated for the indirect exciton, with the direct one at 5.12 eV"], "in_general": "The lowest singlet exciton's binding energy is taken off G₀W₀'s gap from r²SCAN, which copper can make 1 eV too low. Spin–orbit coupling, phonons and the ions' screening are left out. The result missed 45 measured optical gaps above 3 eV by 0.4 eV on average, against HSE06's 0.8. It was 0.3 eV too high in d⁰ and f⁰ oxides under 5 eV, probably partly because our basis is incomplete, and averaged 0.3 too low above 5 eV. The DFT code calculates the quasiparticle levels and solves the equation. Our own scripts extrapolate both in k-points and basis, subtract the binding from the gap, and use the Wannier–Mott formula for an exciton that is too wide.", "caveats": ["No parameter was fitted to measurement, but r²SCAN is G₀W₀'s usual start here because it came nearest to measured gaps in tests, which may have included this crystal."]}, "notes": ["Optical gap by G₀W₀ and the Bethe–Salpeter equation, in the DFT code, from r²SCAN's states on its structure from r²SCAN. Spin–orbit coupling, phonons and the ions' screening are left out."], "structure": {"cell": {"a": 3.973, "c": 15.095}, "sites": [["Sr", "3a", 0, 0, 0], ["C", "3b", 0, 0, 0.5], ["N", "6c", 0, 0, 0.4185]], "relaxed_in": "r²SCAN", "starting_structure": "a measured one from the Crystallography Open Database"}, "values": {"optical_gap_by_G₀W₀_and_the_Bethe–Salpeter_equation_in_eV": "4.15 (estimated for the indirect exciton, with the direct one at 5.12 eV)", "energy_of_the_lowest_direct_exciton_by_G₀W₀_and_the_Bethe–Salpeter_equation_in_eV": 5.12, "excess_of_the_least_direct_gap_over_the_band_gap_by_G₀W₀_before_the_exciton_in_eV": 0.97, "binding_energy_of_the_exciton_that_the_optical_gap_counts_in_eV": 1.36, "band_gap_by_G₀W₀_before_the_exciton_in_eV": 5.51, "is_found_to_have_a_dark_or_weak_lowest_exciton_with_no_bright_line_within_0.4_eV_(counted_as_no_if_its_brightness_isn't_calculated)": false}, "notes_on_the_results": {"notes": ["Band gap by G₀W₀: 5.51 eV, indirect, from the zone-boundary point k = (0, 0, 1.5) to Γ. The least direct gap is 6.48 eV, at a point near k = (0.02, 0, 0.67). Here k is in the reciprocal axes of the conventional cell.", "On r²SCAN's bands, all moved by one shift, the equation binds the lowest singlet exciton by 1.43 eV below the least direct gap, with an electronic permittivity of 2.79 in the random-phase approximation, after numerical corrections to the 1.42 and 1.42 eV that meshes of 216 and 512 k-points give. On G₀W₀'s own levels, by a run on a coarse mesh, that becomes 1.36 eV.", "The lowest singlet (2 states alike) is dark, with an oscillator strength under 0.0001 per nm³. It sets the optical gap all the same, since it can still absorb a little, by itself or with a phonon. The first bright line lies about 365 meV above it.", "Optical gap: 4.15 eV, with a numerical error of about 0.08 eV. That is an estimate of the indirect exciton's energy. Only the direct exciton is calculated, which lies at 5.12 eV, and the indirect one is taken to be bound as strongly. A compact exciton gains less from an indirect gap, so the real edge may lie somewhat higher. Light makes an indirect exciton only with a phonon, so absorption begins weakly."], "on_the_method": {"caveats": ["Optical gap: 4.15 eV, with a numerical error of about 0.08 eV. That is an estimate of the indirect exciton's energy."], "uncertainty_of_the_calculation": {"optical gap": "0.08 eV"}}}, "run_times": {"this_calculation": ["G₀W₀@r²SCAN quasiparticle energies with their ground state, 6 runs (4 atoms): from 3 s (2×2×2 k-mesh, 168 bands, 100 eV screening cutoff) to 16 s (2×2×2 k-mesh, 1,261 bands, 400 eV screening cutoff) on 4 vCPUs (AMD EPYC), summing to 43 s.", "r²SCAN single point with band energies, 4 runs (4 atoms): from 4 s (196 k-points, bands at 12 k-points) to 7 s (675 k-points, bands at 53 k-points) on 4 vCPUs (AMD EPYC), summing to 21 s.", "r²SCAN DFPT permittivity and Born charges with their ground state (4 atoms, 196 k-points): 15 s on 4 vCPUs (AMD EPYC).", "BSE@r²SCAN singlet and triplet excitons with their ground state and RPA screening, 5 runs (4 atoms): from 5 s (5×5×5 k-mesh, 5 valence and 7 conduction bands, 55 empty bands in the screening, 50 eV screening cutoff) to 2.6 min (8×8×8 k-mesh, 5 valence and 7 conduction bands, 55 empty bands in the screening, 50 eV screening cutoff) on 16 vCPUs, summing to 3.4 min.", "BSE@G₀W₀@r²SCAN singlet exciton with its quasiparticle energies and ground state (4 atoms, 6×6×6 k-mesh, 5 valence and 7 conduction bands, 156 empty bands in the screening, 100 eV screening cutoff): 3.0 min on 16 vCPUs (AMD EPYC).", "Together these used 1.8 vCPU-hours."]}}